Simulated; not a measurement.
{"formula": "W3MoSe2S6", "space_group": "P3m1", "property": "dielectric response", "method": {"name": "r²SCAN perturbation theory for the field, and r²SCAN+rVV10 finite displacements for the vibrations, at 0 K", "program": "dft", "known_error": "In our tests against measurements, in r²SCAN, electronic permittivities over 5, in transition metals' compounds, were typically 16% too high (12 crystals), and static ones under 20 in those compounds were 13% off (10, mostly measured at room temperature)."}, "notes": ["In our tests on crystals that have gaps under 1.5 eV and no Pb or Bi, the electronic permittivity was up to 40% off.", "The indices and the reflectance, at normal incidence, hold well below the gap and above the vibrations, and the polarisability is by Clausius and Mossotti's relation. A single permittivity is a mean over directions, and the single index and the reflectance follow from the mean electronic permittivity. The principal indices are listed lowest first, and the birefringence is their spread.", "Tensors have x along a and y in the plane of a and b, and a Born tensor is that of the atom at its site's listed position, with a row for each direction of the field. An element's sites are numbered in the structure's order.", "The listed frequencies are harmonic, at Γ and transverse, with each degenerate set given once. Stability away from Γ wasn't calculated.", "The static permittivity is for a cell that keeps its shape, so it leaves out any part from a piezoelectric strain.", "The values leave out spin–orbit coupling.", "The remaining notes are on the crystal's structure and ground state.", "With spin–orbit coupling a gap in r²SCAN+rVV10 is usually too narrow, so it needn't be nearer the real one than the gap without."], "caution": "Some of these results are doubtful; see the notes after them.", "structure": {"cell": {"a": 3.202, "c": 25.288}, "sites": [["W", "1a", 0, 0, 0], ["W", "1a", 0, 0, 0.4993], ["W", "1b", "1/3", "2/3", 0.7454], ["Mo", "1b", "1/3", "2/3", 0.2539], ["Se", "1b", "1/3", "2/3", 0.0673], ["Se", "1b", "1/3", "2/3", 0.9327], ["S", "1a", 0, 0, 0.1927], ["S", "1a", 0, 0, 0.315], ["S", "1a", 0, 0, 0.684], ["S", "1a", 0, 0, 0.8068], ["S", "1b", "1/3", "2/3", 0.438], ["S", "1b", "1/3", "2/3", 0.5607]], "relaxed_in": "r²SCAN+rVV10", "starting_structure": "a calculated one from the Alexandria database"}, "values": {"static_permittivity": 11.4, "electronic_permittivity": 11.3, "ionic_permittivity": 0.07, "refractive_index": 3.36, "principal_refractive_indices": [2.408, 3.751, 3.751], "birefringence": 1.344, "reflectance_below_the_gap": 0.293, "electronic_polarisability_Å3_per_formula_unit": 41.5, "static_permittivity_tensor": [[14.2, 0, 0], [0, 14.2, 0], [0, 0, 5.82]], "electronic_permittivity_tensor": [[14.1, 0, 0], [0, 14.1, 0], [0, 0, 5.8]], "born_charges_e": [{"site": "W1", "mean": -0.95, "tensor": [[-1.18, 0, 0], [0, -1.18, 0], [0, 0, -0.48]]}, {"site": "W2", "mean": -0.38, "tensor": [[-0.39, 0, 0], [0, -0.39, 0], [0, 0, -0.37]]}, {"site": "W3", "mean": -0.38}, {"site": "Mo", "mean": -0.73, "tensor": [[-0.83, 0, 0], [0, -0.83, 0], [0, 0, -0.52]]}, {"site": "Se1", "mean": 0.46, "tensor": [[0.59, 0, 0], [0, 0.59, 0], [0, 0, 0.2]]}, {"site": "Se2", "mean": 0.46, "tensor": [[0.59, 0, 0], [0, 0.59, 0], [0, 0, 0.22]]}, {"site": "S1", "mean": 0.38, "tensor": [[0.42, 0, 0], [0, 0.42, 0], [0, 0, 0.32]]}, {"site": "S2", "mean": 0.37, "tensor": [[0.42, 0, 0], [0, 0.42, 0], [0, 0, 0.26]]}, {"site": "S3", "mean": 0.19, "tensor": [[0.19, 0, 0], [0, 0.19, 0], [0, 0, 0.18]]}, {"site": "S4", "mean": 0.2, "tensor": [[0.19, 0, 0], [0, 0.19, 0], [0, 0, 0.22]]}, {"site": "S5", "mean": 0.19, "tensor": [[0.2, 0, 0], [0, 0.2, 0], [0, 0, 0.18]]}, {"site": "S6", "mean": 0.19, "tensor": [[0.19, 0, 0], [0, 0.19, 0], [0, 0, 0.18]]}], "infrared_active_frequencies_cm-1": [16, 19, 26, 28, 34, 46, 178, 253, 255, 283, 293, 294, 317, 351, 351, 379, 411, 420, 423, 434, 436, 467], "permittivity_that_each_adds": [0.0, 0.0, 0.0, 0.0, 0.0, 0.0, 0.0, 0.04, 0.0, 0.0, 0.0, 0.0, 0.0, 0.01, 0.0, 0.02, 0.0, 0.0, 0.0, 0.0, 0.0, 0.0], "other_optical_frequencies_cm-1": [], "highest_polar_longitudinal_frequency_cm-1": 468}, "ground_state": {"method": "r²SCAN+rVV10", "program": "dft", "energy_above_hull_meV_per_atom": 26, "magnetic_order": "none"}, "notes_on_the_results": {"notes": ["The least direct gap is only 0.81 eV in r²SCAN+rVV10, whose gaps are usually too narrow, so the electronic permittivity and the figures that grow with it may be too large. In our tests r²SCAN's ε∞ was 7% above measurement in GaAs, but 29% in Cu₂O, whose band edge has d states.", "Of the 0.07 that the ions add to the mean permittivity, 0.04 comes from the vibration at 253 cm⁻¹ (kinetic energy 54% Se and 46% W), 0.02 from that at 379 cm⁻¹ (60% S and 40% Mo) and 0.01 from that at 351 cm⁻¹ (74% S and 26% W). The polar vibrations' mean frequency, weighted by what each adds and taken over inverse squares, is 294 cm⁻¹. That leaves out those under 253 cm⁻¹, which together add under 0.01.", "The lowest optical vibration's kinetic energy is 64% W, 23% Se and 13% S, and the highest one's 61% S and 39% Mo.", "The lowest frequency is too near zero to tell whether the crystal would distort, since for such a vibration a real one under 20 cm⁻¹ can't be told from an imaginary one.", "The remaining notes are on the crystal's structure and ground state.", "At its size, the gap in r²SCAN+rVV10 is typically 20 to 40% too narrow, by our tests, and can be under half the real one."]}, "run_times": {"this_property": ["r²SCAN+rVV10 finite-difference Γ-point phonons with their ground state (12 atoms, 144 k-points): 2.2 min on 16 vCPUs (Intel Xeon).", "r²SCAN DFPT permittivity and Born charges with their ground state (12 atoms, 144 k-points, further k-points of its own for the field's response): 23 s on 16 vCPUs (AMD EPYC).", "Together these used 42 vCPU-minutes."]}}